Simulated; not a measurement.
{"formula": "LaPtAg", "space_group": "Cmcm", "property": "electric field gradients and quadrupole couplings", "method": {"name": "r²SCAN", "program": "dft", "known_error": "These runs use's own PAW data, which differ from the ground state's."}, "notes": ["The gradients are for atoms at rest. Vzz is the tensor's principal value of largest size. A coupling is the size of eQVzz/h, for the isotope's tabulated quadrupole moment Q (Stone, IAEA, INDC(NDS)-0833, 2021).", "Spin–orbit coupling is left out, which can move the gradients at and beside Pt. In our tests it moved some heavy elements' by next to nothing, and Bi's in Bi₂Se₃ by over half.", "We haven't compared a gradient at Pt with measurement, so the known error doesn't cover it."], "caution": "Some of these results are doubtful; see the notes after them.", "structure": {"cell": {"a": 3.859, "b": 17.685, "c": 4.121}, "sites": [["La", "4c", 0, 0.1047, 0.25], ["Pt", "4c", 0, 0.4454, 0.25], ["Ag", "4c", 0, 0.2844, 0.25]], "relaxed_in": "r²SCAN", "starting_structure": "a calculated one from the Alexandria database"}, "values": {"sites": {"La": {"Vzz_1e21_V_per_m2": 2.85, "asymmetry": 0.23, "isotope": "139La", "quadrupole_coupling_size_MHz": 14.2, "highest_NQR_line_MHz": 3.03}, "Pt": {"Vzz_1e21_V_per_m2": -34.3, "asymmetry": 0.98}, "Ag": {"Vzz_1e21_V_per_m2": -3.57, "asymmetry": 0.07}}}, "ground_state": {"method": "r²SCAN", "program": "dft", "energy_above_hull_meV_per_atom": 42, "magnetic_order": "none"}, "notes_on_the_results": {"notes": ["By Löwdin's projections in the DFT code, Pt's d orbitals hold 9.05 electrons, and dxy + dx²−y² − (dxz + dyz)/2 − dz² is −0.03, with z along the axis of Vzz. These counts move charge from anions to cations, so they compare only between sites with like neighbours, and to about 0.03 electron. A positive imbalance makes Vzz more positive, but uneven p orbitals, which aren't counted, often outweigh it.", "The gradient at Pt is what is left of large parts that cancel.", "At La and Ag, a coarser mesh of k-points may change the gradient by up to a quarter, or by 0.04 × 10²¹ V/m² where it is small.", "Where the asymmetry is near 1, Vzz's sign and axis say little.", "The remaining notes are on the crystal's structure and ground state.", "The crystal lies 42 meV per atom above another structure of this formula, one built by analogy with a form of LaPtGa, in space group Pnma."]}, "run_times": {"this_property": ["r²SCAN single point with electric field gradients (6 atoms, 2,940 k-points): 98 s on 4 vCPUs (Intel Xeon).", "r²SCAN single point with electric field gradients on a coarser k-mesh as a check (6 atoms, 1,404 k-points): 50 s on 4 vCPUs (Intel Xeon).", "r²SCAN single point (6 atoms, 640 k-points): 29 s on 4 vCPUs (AMD EPYC).", "Together these used 12 vCPU-minutes."]}}